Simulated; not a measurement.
{"formula": "CoNi5", "space_group": "Cmmm", "property": "relaxed structure and formation energy", "method": {"name": "r²SCAN", "program": "dft", "known_error": "On magnetic metals in our tests, it missed measured formation enthalpies by 0.08 eV per atom and volumes by 2% on average. Its competing phases and elements may have used one too. Put on one zero, their energies agreed within 0.13 meV per atom in nine of ten, but about one magnetic run in fifty ended in another state."}, "notes": ["A learned potential took the relaxation's first steps, and DFT finished it. No distortion of lower symmetry was looked for, except any that an order of spins or orbitals brings, so the crystal may be unstable against one.", "The hull is built from a list of measured and predicted phases of these elements, in the same method. Most of those were relaxed by a learned potential and then loosely by DFT, which in a few left the potential's cell as it was.", "In our tests the cohesive energies of 22 transition metals missed by 0.4 eV per atom on average, and a compound carries its elements' errors in proportion.", "The states at the Fermi level are averaged over about 0.1 eV.", "A label such as Ni1 counts that element's sites, in the structure's order.", "The formation energy is relative to ferromagnetic fcc Co (lower in r²SCAN than its usual form) and ferromagnetic fcc Ni.", "r²SCAN puts the magnetic metals Cr, Fe and Co too low in energy beside many of their compounds, so one that has been made can seem unstable, most of all where that element is among its competing phases. In our tests, the formation energies of CoSb, Co₂P, Zr₂Co, HfCo₂, FeGe, FeSi and Cr₃Si lay about 0.1 to 0.2 eV per atom above measured ones, but those of Pt's alloys with Cr or Fe (CrPt₃, FePt, FePt₃ and Fe₃Pt) lay about as far below.", "r²SCAN can give a metal moments that are too large, or that the real one lacks, and can choose the wrong order."], "caution": "Some of these results are doubtful; see the notes after them.", "values": {"formation_energy_eV_per_atom": 0.002, "energy_above_hull_meV_per_atom": 11, "cohesive_energy_eV_per_atom": 4.66, "band_gap_eV": 0.0, "states_at_fermi_level_per_eV_per_atom": 0.95, "unenhanced_sommerfeld_coefficient_mJ_per_K2_per_mol_of_atoms": 2.24, "density_g_per_cm3": 9.24, "volume_Å3_per_atom": 10.56, "magnetic_order": "ferromagnetic", "kind_of_order_is_decided_in_this_method": true, "net_moment_μB_per_formula_unit": 5.61, "dimensions_of_bonding": 3, "is_polar": false, "nearest_neighbours_Å": {"Co–Ni": 2.45, "Ni–Ni": 2.45}, "neighbours": {"Co": "12 Ni (4 at 2.45 and 8 at 2.46 Å) [cuboctahedron]", "Ni1": "8 Ni (4 at 2.45 and 4 at 2.47 Å) and 4 Co at 2.46 Å [cuboctahedron]", "Ni2": "10 Ni at 2.45 to 2.49 Å and 2 Co at 2.45 Å [cuboctahedron]", "Ni3": "10 Ni (6 at 2.46 and 4 at 2.47 Å) and 2 Co at 2.46 Å [cuboctahedron]"}, "shortest_distances_of_other_pairs_Å": {"Co–Co": 3.47}, "lowest_mixture_of_other_formulas": [{"formula": "CoNi8", "space_group": "I4/mmm", "share_of_atoms": 0.857, "formation_energy_eV_per_atom": -0.007, "structure_is_from": "Alexandria"}, {"formula": "CoNi", "space_group": "Pmma", "share_of_atoms": 0.143, "formation_energy_eV_per_atom": -0.024, "structure_is_from": "our own calculations"}], "energy_above_that_mixture_meV_per_atom": 11}, "structure": {"cell": {"a": 3.487, "b": 10.456, "c": 3.474}, "sites": [["Co", "2a", 0, 0, 0], ["Ni", "2c", 0.5, 0, 0.5], ["Ni", "4i", 0, 0.3353, 0], ["Ni", "4j", 0, 0.1668, 0.5]], "relaxed_in": "r²SCAN", "before_relaxation": {"source": "a calculated one from the Alexandria database", "space_group": "Cmmm", "cell": {"a": 3.505, "b": 10.558, "c": 3.526}, "sites": [["Co", "2a", 0, 0, 0], ["Ni", "2c", 0.5, 0, 0.5], ["Ni", "4i", 0, 0.3353, 0], ["Ni", "4j", 0, 0.1663, 0.5]]}}, "notes_on_the_results": {"notes": ["Another structure of this formula, one from Alexandria in space group P4/mmm, lies 5 meV per atom below the crystal, which counts as a tie, and has nearly the same volume."]}, "run_times": {"relaxation_and_ground_state": ["The learned potential PET-OMat, first guess at the structure, which DFT may not use (6 atoms): 7 s on 4 vCPUs (Intel Xeon).", "r²SCAN single point, 8 runs: from 13 s (6 atoms, 672 k-points, light settings) to 59 s (6 atoms, 1,344 k-points, spin-polarised) on 4 vCPUs (AMD EPYC), summing to 3.7 min.", "r²SCAN single point, 7 runs (12 atoms, spin-polarised): from 14 s (384 k-points, light settings) to 62 s (378 k-points, light settings) on 16 vCPUs (AMD EPYC), summing to 3.1 min.", "r²SCAN relaxation, 4 runs (spin-polarised): from 13 s (6 atoms, 576 k-points, 5 steps) to 32 s (12 atoms, 288 k-points, 6 steps) on 16 vCPUs (AMD EPYC), summing to 86 s.", "r²SCAN single point, with its SCF unconverged, 3 runs (spin-polarised, light settings): from 2.8 min (6 atoms, 672 k-points) to 3.5 min (12 atoms, 336 k-points) on 4 vCPUs (AMD EPYC), summing to 9.5 min.", "r²SCAN single point, 10 runs (spin-polarised, light settings): from 29 s (12 atoms, 384 k-points) to 3.9 min (12 atoms, 378 k-points) on 16 vCPUs (AMD EPYC), summing to 17 min.", "r²SCAN single point, 9 runs (spin-polarised, light settings): from 67 s (6 atoms, 672 k-points) to 95 s (12 atoms, 336 k-points) on 4 vCPUs (AMD EPYC), summing to 11 min.", "r²SCAN single point with band energies (6 atoms, 1,344 k-points, bands at 532 k-points, spin-polarised): 25 s on 16 vCPUs (AMD EPYC).", "Together these used 7.6 vCPU-hours."]}}